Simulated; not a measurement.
{"formula": "SrAu2In5", "space_group": "Immm", "property": "Mössbauer parameters", "of": {"nucleus": "197Au"}, "method": {"name": "r²SCAN", "program": "dft", "known_error": "Those of linear gold(I) were 11 to 38% too small, and those of square-planar gold(III) up to 1.9 mm/s off, most of all where the measured one is near zero."}, "notes": ["Spin–orbit coupling is left out, which can move the gradients at and beside Au and In. In our tests it moved some heavy elements' by next to nothing, and Bi's in Bi₂Se₃ by over half.", "The line was fitted to shifts from −1.47 to +2.45 mm/s, so one outside that range may be further off."], "structure": {"cell": {"a": 4.44, "b": 8.246, "c": 10.826}, "sites": [["Sr", "2a", 0, 0, 0], ["Au", "4j", 0.5, 0, 0.2393], ["In", "2d", 0.5, 0, 0.5], ["In", "8l", 0, 0.1908, 0.3529]], "relaxed_in": "r²SCAN", "starting_structure": "a calculated one from the Alexandria database"}, "values": {"sites": {"Au": {"isomer_shift_mm_per_s": null, "quadrupole_splitting_mm_per_s": -0.9, "Vzz_1e21_V_per_m2": -7.85, "asymmetry": 0.71, "Vzz_axis": "along b"}}}, "ground_state": {"method": "r²SCAN", "program": "dft", "energy_above_hull_meV_per_atom": 42, "magnetic_order": "none"}, "notes_on_the_results": {"notes": ["The parameters are for atoms at rest. Velocities are for the γ ray of 77.3 keV. The splitting has the sign of eQVzz, for the ground level's tabulated quadrupole moment Q of +547 mb (Stone, IAEA, INDC(NDS)-0833, 2021).", "At Au the isomer shift comes out as +3.59 mm/s.", "By Löwdin's projections in the DFT code, Au's d orbitals hold 9.63 electrons, and dxy + dx²−y² − (dxz + dyz)/2 − dz² is +0.02, with z along the axis of Vzz. These counts move charge from anions to cations, so they compare only between sites with like neighbours, and to about 0.03 electron. A positive imbalance makes Vzz more positive, but uneven p orbitals, which aren't counted, often outweigh it.", "The isomer shift is against a source in Pt, from the density at the nucleus by a straight line that is fitted to the measured shifts of 12 sites. It misses those by nearly a fifth of their range, so the shift isn't given as a value.", "The remaining notes are on the crystal's structure and ground state.", "The crystal's relaxation began in space group C2/m with 8 atoms in the primitive cell, and ended within 0.03 Å of the higher symmetry of space group Immm."]}, "run_times": {"this_property": ["r²SCAN single point with electric field gradients (8 atoms, 2,160 k-points): 46 s on 16 vCPUs (Intel Xeon).", "r²SCAN single point with electric field gradients on a coarser k-mesh as a check (8 atoms, 960 k-points): 2.5 min on 4 vCPUs (Intel Xeon).", "r²SCAN single point (8 atoms, 480 k-points): 18 s on 16 vCPUs (AMD EPYC).", "Together these used 27 vCPU-minutes."]}}